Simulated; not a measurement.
{"formula": "Si", "space_group": "Fd-3m", "property": "point defect", "of": {"defect": "interstitial N"}, "method": {"name": "DD-RSH-CAM supercell at one k-point, with the atoms relaxed from where r²SCAN left them after a search in PBEsol, and corrected for its size, with r²SCAN's changes of energy in a larger supercell of 128 atoms", "program": "VASP 6.6.1, with our DFT code for the band gap and the permittivities, and pydefect 0.10.1 for the correction", "known_error": "This sort of defect wasn't checked systematically, but donors' levels deeper than 0.1 eV were 0.4 eV from measured ones on average, and anion vacancies' 0.2 eV; those tests had no larger supercell and no relaxation in the hybrid. This method failed a later check on impurities in Si. It missed 2 of 9 measured levels, and we allowed at most a fifth. With each missed one put at a band edge, it was off by 11% of the gap on average, and a guess of mid-gap by 25%. That leaves out 24 more, which it hadn't settled or hadn't been run for."}, "notes": ["VASP then relaxed the perfect cell and five of the defect's structures in DD-RSH-CAM, on the same lattice. The perfect cell's atoms hardly moved. The valence-band top is the perfect cell's highest level, moved by r²SCAN's step from its k-point to the true top, and the gap of 1.1 eV is DD-RSH-CAM's by our DFT code. DD-RSH-CAM's share of exact exchange falls from 100% at short range to 8% at long range, which is the inverse of the crystal's electronic permittivity, and is half way between at 0.4 Å.", "Each charge's spin was chosen at a k-point that splits degenerate levels, and in PBEsol unless another came close there, so a higher one may be the true one. Only its likeliest places were calculated, so a lower one may have been missed. Only the nearest neighbours are listed, so longer bonds may be left out."], "values": {"host_band_gap_eV": 1.08}, "structure": {"origin_choice": 2, "cell": {"a": 5.444}, "sites": [["Si", "8a", 0.125, 0.125, 0.125]], "relaxed_in": "r²SCAN", "starting_structure": "a measured one from the Crystallography Open Database"}, "ground_state": {"method": "r²SCAN", "program": "our DFT code", "energy_above_hull_meV_per_atom": 0, "magnetic_order": "none"}, "notes_on_the_results": {"notes": ["Charges from +1 to −3 were calculated, in a supercell of 54 atoms whose images lie 11.5 Å apart. There, at one mean-value k-point, away from Γ, VASP relaxed 16 defect structures with PBEsol, and then, with r²SCAN, the best at each charge that the defect held. A relaxation stops, often at its first step in the second functional, once it is predicted to gain under 4 meV more in the first or 8 meV in the second, and that gain is counted. One that runs out of steps may have up to 50 meV left. The size correction (after Kumagai and Oba) uses a static permittivity of 11.7.", "With r²SCAN, VASP also relaxed the states that are stable or nearly so in a larger supercell, of 128 atoms whose images lie 15.4 Å apart, and corrected them likewise. That changed their energies by +0.10 eV at +1, +0.10 eV at 0 and +0.16 eV at −1. DD-RSH-CAM wasn't run in that cell, and its energies at those charges are given the same changes.", "As the Fermi level rises through the gap, the defect's charge goes from +1 to 0, then −1. (+1/0) lies 0.57 eV above the valence-band top and 0.51 eV below the conduction-band bottom. (0/−1) lies 0.94 eV above the valence-band top and 0.14 eV below the conduction-band bottom.", "Counting from the valence-band top, the study from r²SCAN's energies, in HSE06's gap of 1.1 eV, has (+1/0) at 0.53 eV; (0/−1) at 0.93 eV. That puts (+1/0) 0.62 eV and (0/−1) 0.22 eV below HSE06's conduction-band bottom.", "At a charge of −1, it has 3 Si at 1.72 to 1.83 Å. At a charge of 0, with one unpaired electron and 39% of the atoms' spin on one Si, it has 3 Si at 1.72 to 1.77 Å, and one Si atom has moved 0.7 Å away from it. At a charge of +1, it has 3 Si at 1.70 to 1.77 Å.", "The defect's own relaxation in DD-RSH-CAM gained 0.01 eV at +1, 0.01 eV at 0, 0.01 eV at −1, 0.02 eV at −2 and 0.03 eV at −3.", "At a charge of 0 the defect can capture a hole from the valence-band top, which frees 0.57 eV. The atoms then move, by 2.3 amu^½ Å in mass-weighted distance, and give 0.33 eV to phonons, so the emission peaks at 0.24 eV. Of that relaxation, 0.02 eV is the correction for the cell's size, mostly for the ions' polarisation beyond it. The motion and its forces are only those within the cell. By the forces that set off that motion, the phonons' mean energy is 40 meV, and so the Huang–Rhys factor is 8.2. That makes the band 0.27 eV wide at half its height in the cold, and 0.33 eV at 300 K. The two states' parabolas cross 0.05 eV up, which is the classical barrier to capture without light. Any error in DD-RSH-CAM's gap passes into these energies. Stiff modes rule the phonons' mean energy, so the Huang–Rhys factor is a lower bound. By these energies so much of what the capture frees goes to phonons that it would hardly give light, so its peak and width are only for information. This hybrid's light wasn't checked against measurement.", "The functionals r²SCAN, HSE06 and DD-RSH-CAM agree that this defect can turn positive (a donor level) or negative (an acceptor level), and that it is stable at a charge of +1, 0 and −1. A level counts here however deep it is, and needn't dope the crystal. Of the levels that can be compared, (+1/0) differs most: r²SCAN, HSE06 and DD-RSH-CAM put it 46%, 52% and 53% of the way up their gaps, and differ by 7% of the gap. These results aren't independent: each hybrid starts from r²SCAN's structures and spins and tries no other charge, and r²SCAN takes HSE06's band edges.", "Across a series of dopants between the atoms in this crystal, r²SCAN, HSE06 and DD-RSH-CAM mostly agree on the trend of the levels that all three give as values. Among 7 dopants, 17 pairs of those levels have the same charges and lie at least 5% of the gap apart in some functional, and all three put 15 of these pairs in the same order. That leaves out any level that one of them doesn't settle, on which they may agree less. On whether a dopant can turn positive, negative, both or neither anywhere in the gap, they agree for 14 of the 14 whose stable charges all three give.", "The remaining notes are on the crystal's structure and ground state.", "At its size, the gap in r²SCAN is typically 20 to 40% too narrow, by our tests, and can be under half the real one."]}, "run_times": {"this_property": ["Our DFT code, r²SCAN DFPT permittivity and Born charges with their ground state (2 atoms, 7×7×7 k-mesh, 12×12×12 k-mesh for the density and further k-points of its own for the field's response): 10 s on 4 vCPUs (Intel Xeon).", "Our DFT code, RPA@r²SCAN dielectric matrix at one q-point with its ground state (2 atoms, 2×2×2 k-mesh, 362 empty bands, 150 eV screening cutoff): 2 s on 4 vCPUs (Intel Xeon).", "Our DFT code, DD-RSH-CAM single point (2 atoms, 7×7×7 k-mesh): 3 s on 16 vCPUs (Intel Xeon).", "Our DFT code, DD-RSH-CAM's screened stand-in single point with band energies (2 atoms, 7×7×7 k-mesh, bands at 3 k-points): 5 s on 16 vCPUs (Intel Xeon).", "Our DFT code, r²SCAN single point (2 atoms, 6×6×6 k-mesh): 5 s on 4 vCPUs (Intel Xeon).", "Our DFT code, HSE06 single point with band energies (2 atoms, 7×7×7 k-mesh, bands at 3 k-points): 4 s on 16 vCPUs (Intel Xeon).", "Our DFT code, r²SCAN single point with band energies (2 atoms, 432 k-points, bands at 4 k-points): 5 s on 4 vCPUs (Intel Xeon).", "Our DFT code, r²SCAN DFPT Γ-point phonons, permittivity and Born charges with their ground state (2 atoms, 7×7×7 k-mesh, 12×12×12 k-mesh for the density and further k-points of its own for the field's response): 14 s on 4 vCPUs (Intel Xeon).", "pydefect, finite-size charge corrections, 26 runs: 1 to 5 s each on 4 vCPUs (AMD EPYC), summing to 72 s.", "Its runs, timed or not, include those on the perfect crystal, and the semilocal search for the defect's structures."]}}